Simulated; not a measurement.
{"formula": "In3AlO6", "space_group": "R-3", "property": "point defect", "of": {"defect": "Cl on O's site", "site": ["O", "18f", 0.0246, 0.1979, 0.4031]}, "method": {"name": "r²SCAN supercell at one k-point, searched from several starting structures in PBEsol, relaxed in VASP, given its energies by single points in our DFT code, corrected for its size, and set against HSE06's band edges", "program": "VASP 6.6.1 for the supercells' structures, with our DFT code for their energies, our DFT code for the band edges and the permittivity, and pydefect 0.10.1 for the correction", "known_error": "Twenty donors' levels were 0.15 eV from measured ones on average, but the seven deeper than 0.1 eV were 0.4 off and the worst 1.4; formation energies were 0.5 eV off for Schottky and Frenkel pairs, nearly all in halides, and a like calculation of neutral oxygen vacancies was 0.8 eV off. All those tests but the oxygen vacancies' had VASP's energies for the supercells, and not our DFT code's. The cells weren't relaxed again in our DFT code, which would usually change the energies only slightly."}, "notes": ["Charges from +1 to −1 were calculated, in a supercell of 80 atoms whose images lie 10.5 Å apart. There, at one mean-value k-point, away from Γ, VASP relaxed eleven defect structures with PBEsol, and then, with r²SCAN, the best at each charge that the defect held. A relaxation stops, often at its first step in the second functional, once it is predicted to gain under 4 meV more in the first or 8 meV in the second, and that gain is counted. One that runs out of steps may have up to 50 meV left. The size correction (after Kumagai and Oba) uses a static permittivity of 10.0 to 11.1 by axis. Of two sites it is on the one that is lowest at a charge of +1, by 1.00 eV in PBEsol. Its other charges were started only there, and on another site its levels may differ.", "The remaining notes are on the crystal's structure and ground state.", "The gap of an oxide of Zn, Cd, In or tetravalent Sn in r²SCAN is often half the real one."], "caution": "Some of these results are doubtful; see the notes after them.", "values": {"host_band_gap_eV": 3.34, "stable_charges": [1, 0], "further_charges_may_be_stable": true, "transition_levels": [{"charges": "+1/0", "above_valence_band_eV": 3.31, "below_conduction_band_eV": 0.03, "kind": "shallow donor"}], "formation_energy_with_fermi_level_at_valence_band_top_eV": {"+1": -1.06, "0": 2.25}, "formation_energy_with_fermi_level_in_mid_gap_eV": 0.61, "growth_for_these_energies": {"favours_the_defect": "most", "chemical_potentials_from_elements_at_0_K_eV": {"Cl": -1.86, "O": -3.0}, "in_equilibrium_with": ["the phases into which the crystal would decompose, in its place", "solid In₂O₃ from the Materials Project", "solid In₇Cl₉ from the Materials Project", "solid InOCl from the Materials Project"]}}, "structure": {"cell": {"a": 8.851, "c": 10.459}, "sites": [["In", "18f", 0.0422, 0.267, 0.2066], ["Al", "3a", 0, 0, 0], ["Al", "3b", 0, 0, 0.5], ["O", "18f", 0.0246, 0.1979, 0.4031], ["O", "18f", 0.0265, 0.1829, 0.8877]], "relaxed_in": "r²SCAN", "starting_structure": "a calculated one from the Alexandria database"}, "ground_state": {"method": "r²SCAN", "program": "our DFT code", "energy_above_hull_meV_per_atom": 25, "magnetic_order": "none"}, "notes_on_the_results": {"notes": ["Aligned by the mean electrostatic potential, HSE06's valence-band top lies 0.76 eV below r²SCAN's, and its conduction-band bottom 0.20 eV above r²SCAN's, whose gap is 2.38 eV with the supercell's settings. Unless it is said below, a deep level stays put while those edges move, so its depth changes by that edge's shift.", "The formation energies and levels are from single points in our DFT code with r²SCAN, at the same k-point, on the structures that VASP relaxed: the perfect cell's and the defect's at a charge of +1. The elements' energies are our DFT code's too, as the chemical potentials are. The structures, the spins, the orbitals that decide which states count and the band masses are VASP's. So are r²SCAN's own gap and band edges above.", "The level (+1/0) is shallow: no deeper state of its electron was found by a search that began in PBEsol, and a hydrogen-like model with a calculated band mass of 0.25 free-electron masses binds it by roughly 0.03 eV.", "At a charge of +1, it has 1 Al at 2.33 Å, 3 In at 2.43 to 2.63 Å and 2 O at 2.73 to 2.79 Å, where O had 1 Al at 1.94 Å, 3 In at 2.13 to 2.26 Å and 2 O at 2.62 to 2.86 Å, and lies 0.4 Å off the site.", "These energies put the crystal 25 meV per atom above its competing phases of other formulas, which is within the functional's error, so it is taken as level with them, which narrows the chemical potentials' range or fixes them.", "At a charge of −1 the extra electrons spread widely from each of the search's usual starting structures that settled in PBEsol, whose conduction band lies too low. So four distorted starting structures were relaxed again at a k-point where that band lies 1.26 eV higher. None gave a settled structure with those electrons localised in the gap. A DX centre isn't ruled out.", "Cl₂ and O₂ are taken as no richer than at 1000 K and 1 bar, and all else is at 0 K. With the Fermi level less than 1.06 eV above the valence-band top its energy is below zero, so it would form until it had pushed the Fermi level back. The supercell's shape and volume were held, and the strain around this Cl reaches its images, so the formation energies may be too high or too low.", "Only the nearest neighbours are listed, so longer bonds may be left out. HSE06 often makes so wide a gap too narrow, by a few tenths of an eV or, in the widest, by over 2 eV, so levels may lie further from one edge or both than is given, and one just inside the true gap may be missed. The edges' error also passes into the formation energies of charged states, and of those with a shallow or localised carrier."]}, "run_times": {"this_property": ["Our DFT code, r²SCAN single point (20 atoms, 54 k-points): 8 s on 4 vCPUs (AMD EPYC).", "Our DFT code, HSE06 single point with band energies (20 atoms, 54 k-points, bands at 2 k-points): 81 s on 16 vCPUs (AMD EPYC).", "Our DFT code, r²SCAN single point with band energies (20 atoms, 81 k-points, bands at 4 k-points): 9 s on 4 vCPUs (AMD EPYC).", "Our DFT code, r²SCAN DFPT Γ-point phonons, permittivity and Born charges with their ground state (20 atoms, 81 k-points, further k-points of its own for the field's response): 68 s on 16 vCPUs (AMD EPYC).", "pydefect, finite-size charge corrections, 10 runs: 2 s each on 4 vCPUs (Intel Xeon), summing to 20 s.", "Our DFT code, r²SCAN single point, 2 runs (80 atoms, 1 k-point): 18 s and 29 s (charged cell) on 4 vCPUs (Intel Xeon).", "Its runs, timed or not, include those on the perfect crystal, and any on an element, but not those behind its hull of competing phases."]}}